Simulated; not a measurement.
{"formula": "RbHoSnBr6", "space_group": "P312", "property": "band gap", "method": {"name": "HSE06, without phonons or spin–orbit coupling, but for the values that name the coupling", "program": "our DFT code"}, "notes": ["HSE06's band edges were sought on its k-mesh, at points where the ground state's bands lie at or near their edges, and where its own levels pointed to a narrower gap. So a place that symmetry doesn't fix is usually taken from those bands, and is only rough.", "Real 4f levels can lie within the gap, and absorb light below it.", "Coordinates of k are in the reciprocal axes of the conventional cell.", "The remaining notes are on the crystal's structure and ground state.", "Ho is calculated as trivalent, with its 4f electrons held in the core, so their moment and levels are left out. Its PAW file is pslibrary's, regenerated with an added f projector that was set by agreement with VASP.", "The ground state's values with spin–orbit coupling are our DFT code's without it, plus the changes that VASP finds in r²SCAN, since our DFT code can't add it with our PAW files that hold 4f electrons in the core."], "caution": "The crystal's structure or ground state is in some doubt; see the notes after the results.", "structure": {"cell": {"a": 7.504, "c": 6.989}, "sites": [["Rb", "1a", 0, 0, 0], ["Ho", "1d", "1/3", "2/3", 0.5], ["Sn", "1f", "2/3", "1/3", 0.5], ["Br", "6l", 0.0188, 0.3829, 0.267]], "relaxed_in": "r²SCAN+rVV10", "starting_structure": "a calculated one from the Alexandria database"}, "values": {"band_gap_eV": 4.23, "gap_type": "direct", "valence_top_at": "near k = (0.67, −0.33, 0.21)", "conduction_bottom_at": "near k = (0.67, −0.33, 0.21)", "least_direct_gap_eV": 4.23, "band_gap_with_spin_orbit_eV": 3.99, "least_direct_gap_with_spin_orbit_eV": 3.99}, "ground_state": {"method": "r²SCAN+rVV10", "program": "our DFT code", "energy_above_hull_meV_per_atom": 33, "band_gap_eV": 3.72, "band_gap_with_spin_orbit_eV": 3.48, "magnetic_order_without_4f_moments": "none"}, "notes_on_the_results": {"notes": ["The gap with spin–orbit coupling is HSE06's, less the 0.24 eV that the coupling takes from the gap in VASP's r²SCAN on this structure. That is only an estimate, and may be too wide, since VASP's band edges weren't searched for. The least direct gap with it is estimated in the same way. The coupling can't be added in our DFT code, since our PAW files with 4f electrons in the core are only scalar-relativistic.", "The remaining notes are on the crystal's structure and ground state.", "The ground state's band edges weren't searched for again with spin–orbit coupling, so its gap with that may be too wide."], "on_the_method": {"known_error": "In our tests on ten ionic halides to which it gave 4 to 6 eV, HSE06 was 1.1 to 2.6 eV narrower than the measured band gap."}}, "run_times": {"this_property": ["Our DFT code, HSE06 single point with band energies (9 atoms, 3×3×3 k-mesh, bands at 5 k-points): 2.1 min on 16 vCPUs (Intel Xeon)."]}}